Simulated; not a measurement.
{"material": "amorphous SiO₂/largely crystalline HfO₂ with an oxide layer of 50% Mg and 50% Nb, at 10.9×10¹⁴ cations/cm²", "family": "thinner and thicker dipole layers between amorphous silica and largely crystalline hafnia", "design": {"dopant": "Mg", "codopant": "Nb", "share": 50, "cations": 12}, "added_cations_1e14_per_cm2": {"Mg": 5.44, "Nb": 5.44}, "method": "Learned potentials made this structure. NEP89 quenched the two films, and PET-MAD relaxed them, and then, with every mass set to 25 u, melted the middle of the stack at 5000 K, held it at 3200 K for 4.5 ps, cooled it to 1400 K in 9 ps and then to 100 K, and relaxed it. r²SCAN at 500 eV (PAW, Γ point, dipole correction) then relaxed it for up to 12 steps, towards 0.12 eV/Å. Atoms tagged 0 stayed where the potentials put them, and those tagged 2 moved as one body. The undoped stacks' and crystalline oxides' values were calculated beforehand in the DFT code, with the same PAW files. A threshold shift is the vacuum step of a blank, which is the same stack with a layer of HfO₂, less this stack's. The blank's layer has as many cations as this one. What HSE06 adds to the blank is taken from a blank with eight. No cell was tested for whether bonds still join the silica to the hafnia.", "check_against_measurements": "At this dose the method failed its check. With La, Al and Y, mean shifts from the blank were 0.37 V off, where predicting no shift gives 0.29, though the three came out in the measured order. From the stack with no layer, which wasn't the check's zero, they were 0.20 V off. The measured values were interpolated or scaled from other doses, and the other elements and quantities are unchecked at this one. Measured with Mg alone, in other stacks: −0.2 V (Ritzenthaler et al., ICICDT 2015) and −0.5 V (Sato et al., VLSI Symposium 2008), both at unknown doses. No measured shift was compared for Nb.", "limits": "There is no silicon channel, gate metal or fixed charge, and the layer was put at the interface by hand. The potentials have no explicit long-range electrostatics. PET-MAD's energies favour large dipoles more than r²SCAN's do, so it probably exaggerates differences between layers. The slab's free faces can set its gap. The melt's height is fixed by an assumed volume for each oxide, which the added thickness mostly repeats.", "note": "This is one small glass. Its step scatters from glass to glass by 0.6 to 1.2 V, depending on the layer, so only the mean of many is a prediction. A state's shares are as the DFT code divides it among the atoms, and another division would give other shares.", "zero_of_the_shifts": "The blank only adds HfO₂ to HfO₂, which should shift nothing, yet its vacuum step lies 0.41 ± 0.05 V from that of the stack with no layer, for an unknown cause. So the zero of these shifts is unsure by about that much, and those from the blank were mostly more negative than the measured ones. This layer's mean shift is negative from the blank and positive from the stack with no layer, so the calculation doesn't show which way it moves a threshold.", "threshold_shift_of_all_cells_V": {"mean": -0.16, "standard_error": 0.075, "cells": 128, "mean_from_the_stack_with_no_layer": 0.25}, "r2SCAN": {"vacuum_step_hafnia_less_silica_eV": -1.352, "slab_gap_eV": 3.421, "highest_filled_state_shares": {"O": 0.95, "Si": 0.0, "Hf": 0.04, "Mg": 0.0, "Nb": 0.0}, "lowest_empty_state_shares": {"O": 0.32, "Si": 0.0, "Hf": 0.07, "Mg": 0.01, "Nb": 0.6}, "threshold_shift_V": -0.086, "largest_force_left_eV_per_angstrom": 0.105, "dopants": {"Mg": {"effective_coordination_number": 3.94, "oxygen_bond_angstrom": 2.019, "share_of_its_oxygens_on_Si": 0.45, "share_of_its_oxygens_on_Hf": 0.45}, "Nb": {"effective_coordination_number": 4.42, "oxygen_bond_angstrom": 1.892, "share_of_its_oxygens_on_Si": 0.15, "share_of_its_oxygens_on_Hf": 0.62}}, "Si_O_Si_bridges": 41, "oxygens_on_one_Si": 14, "O_O_bonds": 0}, "structure_from_the_learned_potentials": {"cell_angstrom": [10.5, 10.5, 30.0], "elements": "O Si Si O O Si Si O O Si O O O O O O Si Si O O O O O Si O O O O O Si O O Si Si Si O O O O O Si O Si O O Si O Si O O O O O O Si Si Si O Si O Si O O O O O Si Si Si O O O O O Hf O O O O O Hf O Hf O Hf O O O O Hf O O O O O Hf O Hf Hf O Hf O O Hf Hf O O O O Hf O O Hf O O Hf Hf O Hf Hf O Hf Hf O O O Hf O O O O Hf O Hf O O Hf Hf O O O O O O O O O O Mg O Nb O O Mg Mg O Nb O O Nb O Nb O Mg O Nb O O O Mg O O Mg O O Nb O", "tags": "100010010110110111110011000011111010011100101100100110011100101100100111222212212121221211222221122221211212112212211212111111212112211222111111111111111111111111111111111111111", "positions_angstrom": [[1.421, 2.948, 10.97], [0.858, 0.258, 6.488], [0.683, 7.931, 6.14], [0.767, 7.976, 7.77], [8.639, 7.043, 16.103], [5.648, 7.048, 6.395], [1.409, 3.101, 6.553], [5.059, 5.985, 12.584], [6.904, 7.275, 5.342], [3.708, 0.827, 11.247], [10.426, 9.867, 11.994], [8.52, 2.298, 8.015], [3.881, 2.172, 12.158], [5.191, 0.2, 11.288], [2.857, 6.079, 7.86], [2.623, 10.3, 11.991], [1.286, 6.43, 13.56], [5.156, 2.352, 13.242], [8.9, 7.886, 10.888], [1.908, 8.717, 10.065], [10.346, 3.455, 6.295], [1.143, 9.414, 5.606], [6.383, 2.993, 12.539], [9.297, 9.443, 10.93], [4.306, 6.373, 5.739], [8.108, 4.556, 6.794], [7.948, 8.412, 7.427], [8.141, 2.042, 5.542], [7.942, 10.275, 11.322], [7.85, 2.748, 9.444], [8.222, 5.585, 11.715], [1.286, 5.555, 9.939], [4.873, 6.905, 11.261], [8.178, 8.204, 5.806], [6.593, 0.149, 10.496], [1.36, 10.481, 8.011], [1.685, 6.778, 5.612], [3.142, 1.337, 9.823], [6.379, 9.482, 9.406], [1.776, 7.689, 12.598], [8.206, 0.493, 6.096], [6.148, 6.028, 7.543], [8.964, 5.96, 13.123], [6.993, 0.261, 7.191], [0.617, 7.026, 14.901], [2.544, 8.664, 11.564], [1.627, 2.932, 8.14], [8.802, 3.104, 6.619], [9.97, 9.677, 9.481], [5.395, 8.51, 7.124], [6.852, 3.969, 9.045], [8.893, 3.153, 10.623], [3.891, 6.338, 10.164], [9.749, 0.4, 6.61], [2.838, 5.842, 6.266], [2.349, 2.773, 9.609], [7.898, 6.691, 10.551], [6.354, 7.113, 10.648], [6.639, 9.308, 7.859], [1.596, 1.596, 5.92], [7.506, 4.184, 15.358], [2.412, 4.269, 5.98], [4.124, 8.292, 11.666], [6.836, 1.581, 9.869], [9.667, 7.594, 5.617], [8.064, 9.692, 5.101], [2.765, 5.5, 9.373], [0.899, 9.18, 8.861], [7.376, 5.182, 8.111], [8.313, 6.072, 9.111], [8.727, 7.494, 13.542], [3.409, 3.986, 9.537], [4.526, 6.618, 23.088], [4.196, 8.367, 24.898], [3.047, 10.118, 24.472], [7.005, 4.868, 24.852], [0.546, 5.024, 21.267], [9.449, 8.371, 24.896], [7.048, 10.121, 22.893], [4.276, 6.579, 20.037], [0.384, 1.368, 23.366], [5.261, 1.008, 14.141], [5.64, 4.867, 23.374], [5.773, 8.462, 21.273], [3.05, 3.117, 24.47], [1.753, 4.873, 24.849], [8.905, 6.555, 18.579], [7.053, 6.612, 22.891], [5.741, 4.803, 21.282], [7.203, 6.583, 17.461], [4.524, 3.118, 23.079], [4.522, 10.121, 23.088], [9.775, 6.621, 23.083], [1.751, 1.368, 24.838], [9.448, 4.873, 24.899], [7.2, 9.927, 20.677], [8.351, 10.21, 18.977], [8.304, 6.618, 24.476], [5.638, 1.37, 23.377], [9.446, 1.364, 24.894], [8.302, 3.119, 24.481], [5.953, 7.939, 16.254], [1.798, 3.122, 22.886], [7.111, 3.337, 20.704], [2.203, 6.646, 20.767], [7.054, 3.118, 22.894], [5.226, 1.016, 16.818], [9.774, 3.122, 23.09], [8.249, 5.237, 20.888], [3.627, 1.289, 15.503], [9.768, 10.118, 23.078], [7.007, 8.368, 24.844], [4.316, 1.282, 18.648], [1.798, 10.115, 22.885], [1.802, 6.618, 22.886], [1.481, 3.106, 20.775], [6.717, 6.621, 20.665], [4.193, 1.372, 24.898], [1.935, 10.354, 20.636], [3.05, 6.617, 24.474], [5.327, 2.929, 19.475], [4.502, 8.624, 19.491], [9.738, 6.624, 20.438], [4.241, 3.294, 14.308], [10.228, 8.766, 16.996], [6.186, 5.166, 15.402], [0.389, 4.872, 23.371], [0.171, 9.978, 14.7], [1.755, 8.37, 24.843], [3.196, 10.142, 18.934], [0.538, 8.073, 21.261], [8.302, 10.117, 24.474], [7.004, 1.372, 24.853], [4.472, 5.331, 14.282], [3.547, 6.838, 15.114], [4.195, 4.864, 24.893], [0.388, 8.372, 23.368], [5.636, 8.369, 23.374], [2.009, 1.688, 14.066], [2.927, 1.678, 20.335], [8.281, 8.026, 20.853], [8.079, 9.817, 15.437], [3.604, 7.843, 17.803], [9.782, 1.871, 13.229], [3.683, 4.721, 17.699], [2.944, 4.539, 20.438], [0.032, 5.635, 12.726], [3.005, 8.574, 20.884], [0.014, 4.384, 10.715], [7.393, 2.632, 15.093], [9.589, 3.36, 17.779], [0.603, 10.346, 19.132], [0.293, 4.616, 16.925], [0.028, 6.623, 17.29], [2.314, 3.293, 12.809], [6.343, 5.311, 18.857], [9.294, 8.492, 15.137], [0.675, 3.166, 18.934], [2.907, 2.074, 17.191], [0.55, 0.615, 13.349], [1.006, 6.597, 19.183], [4.154, 8.242, 16.14], [8.46, 4.729, 14.078], [1.98, 3.789, 17.519], [3.35, 9.845, 15.523], [9.807, 10.35, 17.913], [0.572, 1.353, 21.307], [8.468, 3.097, 19.228], [2.38, 5.174, 13.56], [8.263, 2.987, 12.623], [5.619, 10.373, 19.476], [9.709, 1.614, 17.051], [6.76, 0.86, 15.515], [6.419, 7.805, 18.891], [6.91, 1.387, 21.155], [4.522, 4.734, 19.297], [8.136, 4.468, 16.839]]}, "structure_after_r2SCAN": {"cell_angstrom": [10.5, 10.5, 30.0], "elements": "O Si Si O O Si Si O O Si O O O O O O Si Si O O O O O Si O O O O O Si O O Si Si Si O O O O O Si O Si O O Si O Si O O O O O O Si Si Si O Si O Si O O O O O Si Si Si O O O O O Hf O O O O O Hf O Hf O Hf O O O O Hf O O O O O Hf O Hf Hf O Hf O O Hf Hf O O O O Hf O O Hf O O Hf Hf O Hf Hf O Hf Hf O O O Hf O O O O Hf O Hf O O Hf Hf O O O O O O O O O O Mg O Nb O O Mg Mg O Nb O O Nb O Nb O Mg O Nb O O O Mg O O Mg O O Nb O", "tags": "100010010110110111110011000011111010011100101100100110011100101100100111222212212121221211222221122221211212112212211212111111212112211222111111111111111111111111111111111111111", "positions_angstrom": [[1.451, 2.94, 10.955], [0.858, 0.258, 6.488], [0.683, 7.931, 6.14], [0.767, 7.976, 7.77], [8.645, 7.133, 16.063], [5.648, 7.048, 6.395], [1.409, 3.101, 6.553], [5.072, 6.038, 12.557], [6.904, 7.275, 5.342], [3.75, 0.855, 11.234], [10.424, 9.82, 12.062], [8.52, 2.298, 8.015], [3.924, 2.204, 12.136], [5.226, 0.223, 11.295], [2.857, 6.079, 7.86], [2.654, 10.326, 11.963], [1.298, 6.474, 13.488], [5.211, 2.405, 13.211], [8.933, 7.868, 10.871], [1.944, 8.734, 10.03], [10.346, 3.455, 6.295], [1.143, 9.414, 5.606], [6.412, 3.064, 12.482], [9.322, 9.423, 10.963], [4.306, 6.373, 5.739], [8.108, 4.556, 6.794], [7.948, 8.412, 7.427], [8.141, 2.042, 5.542], [7.954, 10.241, 11.338], [7.864, 2.759, 9.446], [8.209, 5.601, 11.714], [1.306, 5.552, 9.944], [4.9, 6.932, 11.22], [8.178, 8.204, 5.806], [6.625, 0.144, 10.502], [1.36, 10.481, 8.011], [1.685, 6.778, 5.612], [3.186, 1.348, 9.804], [6.388, 9.488, 9.407], [1.847, 7.686, 12.519], [8.206, 0.493, 6.096], [6.148, 6.028, 7.543], [8.972, 6.012, 13.101], [6.993, 0.261, 7.191], [0.626, 7.146, 14.787], [2.594, 8.694, 11.513], [1.627, 2.932, 8.14], [8.802, 3.104, 6.619], [9.994, 9.692, 9.517], [5.395, 8.51, 7.124], [6.852, 3.969, 9.045], [8.915, 3.175, 10.61], [3.901, 6.342, 10.155], [9.749, 0.4, 6.61], [2.838, 5.842, 6.266], [2.376, 2.771, 9.592], [7.917, 6.686, 10.53], [6.376, 7.118, 10.593], [6.639, 9.308, 7.859], [1.596, 1.596, 5.92], [7.498, 4.271, 15.331], [2.412, 4.269, 5.98], [4.177, 8.339, 11.592], [6.88, 1.575, 9.882], [9.667, 7.594, 5.617], [8.064, 9.692, 5.101], [2.779, 5.5, 9.368], [0.899, 9.18, 8.861], [7.376, 5.182, 8.111], [8.336, 6.059, 9.096], [8.73, 7.545, 13.52], [3.429, 3.989, 9.52], [4.396, 6.786, 23.009], [4.066, 8.536, 24.82], [2.917, 10.286, 24.394], [6.874, 5.036, 24.774], [0.456, 5.179, 21.192], [9.319, 8.539, 24.818], [6.917, 10.289, 22.815], [4.216, 6.748, 19.962], [0.253, 1.536, 23.288], [5.333, 1.069, 14.114], [5.51, 5.035, 23.296], [5.699, 8.629, 21.207], [2.92, 3.286, 24.392], [1.622, 5.041, 24.77], [8.856, 6.719, 18.552], [6.923, 6.78, 22.813], [5.662, 4.966, 21.207], [7.176, 6.751, 17.43], [4.393, 3.286, 23.001], [4.392, 10.289, 23.01], [9.644, 6.79, 23.005], [1.621, 1.536, 24.76], [9.318, 5.041, 24.821], [7.199, 10.073, 20.568], [8.291, 10.232, 18.774], [8.173, 6.786, 24.398], [5.508, 1.538, 23.299], [9.316, 1.532, 24.816], [8.171, 3.287, 24.403], [5.973, 8.084, 16.174], [1.668, 3.29, 22.808], [7.116, 3.513, 20.615], [2.151, 6.808, 20.72], [6.923, 3.287, 22.816], [5.225, 1.073, 16.796], [9.644, 3.29, 23.012], [8.172, 5.411, 20.855], [3.67, 1.38, 15.449], [9.638, 10.286, 22.999], [6.877, 8.536, 24.766], [4.278, 1.438, 18.603], [1.668, 10.283, 22.807], [1.672, 6.786, 22.808], [1.422, 3.26, 20.695], [6.636, 6.795, 20.617], [4.062, 1.541, 24.82], [1.827, 10.512, 20.538], [2.92, 6.785, 24.396], [5.305, 3.066, 19.458], [4.436, 8.805, 19.444], [9.675, 6.784, 20.406], [4.278, 3.342, 14.271], [10.307, 8.787, 16.938], [6.175, 5.244, 15.338], [0.259, 5.04, 23.293], [0.248, 10.101, 14.74], [1.624, 8.538, 24.765], [3.134, 10.316, 18.872], [0.453, 8.252, 21.188], [8.171, 10.286, 24.396], [6.874, 1.54, 24.775], [4.464, 5.389, 14.245], [3.568, 6.901, 15.081], [4.064, 5.032, 24.815], [0.257, 8.54, 23.29], [5.506, 8.537, 23.296], [2.049, 1.744, 14.017], [2.862, 1.839, 20.278], [8.216, 8.188, 20.806], [8.222, 9.922, 15.515], [3.616, 8.031, 17.715], [9.827, 1.914, 13.19], [3.66, 4.83, 17.675], [2.898, 4.704, 20.423], [0.034, 5.679, 12.682], [2.922, 8.741, 20.813], [0.038, 4.37, 10.688], [7.389, 2.713, 15.08], [9.592, 3.488, 17.693], [0.509, 10.492, 19.007], [0.286, 4.758, 16.846], [0.008, 6.738, 17.328], [2.339, 3.326, 12.773], [6.297, 5.471, 18.795], [9.377, 8.534, 15.102], [0.703, 3.295, 18.828], [2.92, 2.198, 17.108], [0.59, 0.658, 13.332], [0.976, 6.746, 19.142], [4.168, 8.36, 16.044], [8.486, 4.789, 14.071], [1.979, 3.906, 17.407], [3.367, 9.943, 15.398], [9.753, 10.421, 17.735], [0.487, 1.518, 21.218], [8.52, 3.324, 19.172], [2.377, 5.205, 13.539], [8.292, 3.026, 12.625], [5.558, 10.561, 19.485], [9.688, 1.736, 16.969], [6.81, 0.915, 15.539], [6.37, 7.982, 18.84], [7.222, 1.549, 20.94], [4.477, 4.885, 19.288], [8.121, 4.588, 16.803]]}, "run_times": ["melt and quench of 2 cells with the learned potential PET-MAD, 64 runs (177 atoms): 2,523 to 6,088 s each on 4 vCPUs (AMD EPYC, Intel Xeon).", "r²SCAN relaxation, 128 runs (177 atoms): 108 to 919 s each on 16 vCPUs (AMD EPYC, Intel Xeon).", "HSE06 single point, 4 runs (177 atoms): 481 to 632 s each on 16 vCPUs (AMD EPYC)."]}